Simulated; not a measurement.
{"formula": "Li6AmO6", "space_group": "R-3m", "property": "effective masses", "method": {"name": "r²SCAN without spin–orbit coupling or phonons, as the bare bands' conductivity masses, averaged over each edge's carriers at 300 K", "program": "The DFT code and BoltzTraP2 26.3.1"}, "notes": ["A carrier's mass is the harmonic mean over directions.", "The distance to the next band is the least at one k-point, among the states within 0.1 eV of the edge.", "The masses are averaged over magnetic domains.", "The moments are held in their order, which a real crystal may have lost at 300 K. Another order, even of nearly the same energy, can halve or double a heavy mass.", "Values are capped at 50 mₑ. A heavier mass is only rough, and the interpolation's noise can make it far too light.", "In reality an actinide's 5f bands are much changed by spin–orbit coupling and by correlation, which are left out, so the figures for any edge that is made of them are only a rough guide.", "The remaining notes are on the crystal's structure and ground state.", "Nearly all the compounds of Am from which the hull is built are copies of like elements' compounds, so a missing competing phase is likelier than usual.", "A partly filled 5f shell has several states in r²SCAN, and a calculation can end in one that is up to 0.1 eV per atom above the lowest, with another gap and another ranking of the magnetic orders. In our tests against measurement, r²SCAN bound trivalent americium too weakly, by about 0.8 eV for each Am atom, and tetravalent by 0.4. So it can make americium divalent where it really isn't.", "r²SCAN puts the filled 5f levels of americium too high and the empty ones too low, so the real gap may be much wider than r²SCAN's, as it was by 1.5 to 2 eV in our tests of three dioxides.", "r²SCAN can choose the wrong magnetic order, or give one to a crystal that really has none."], "caution": "Some of these results are doubtful; see the notes after them.", "values": {"electron_mass_mₑ": "over 50", "electron_masses_by_direction_mₑ": {"in the ab plane": "over 50", "along c": "over 50"}, "electron_density_of_states_mass_mₑ": 23, "effective_density_of_conduction_states_at_300_K_per_cm3": 2.7e+21, "distance_to_the_next_conduction_band_of_its_spin_eV": 0.95, "hole_mass_mₑ": 30, "hole_masses_by_direction_mₑ": {"in the ab plane": 22, "along c": "over 50"}, "hole_density_of_states_mass_mₑ": 15, "effective_density_of_valence_states_at_300_K_per_cm3": 1.5e+21, "distance_to_the_next_valence_band_of_its_spin_eV": 0.0}, "structure": {"cell": {"a": 8.312, "c": 7.327}, "sites": [["Li", "18f", 0.3528, 0, 0], ["Am", "3a", 0, 0, 0], ["O", "18h", 0.1234, 0.8766, 0.1465]], "relaxed_in": "r²SCAN", "starting_structure": "a guess, made by putting other elements into another crystal's structure, with its cell estimated from like compounds, by learned potentials and a fit to DFT's volumes"}, "ground_state": {"method": "r²SCAN", "program": "dft", "energy_above_hull_meV_per_atom": 4, "magnetic_order": "antiferromagnetic", "kind_of_order_is_decided_in_this_method": false}, "notes_on_the_results": {"notes": ["Electrons: 140 mₑ in the ab plane and 67 along c, with a harmonic mean of 100. Their density-of-states mass, with all bands and valleys, is 22.7 mₑ. At the edge's own wavevector, the next band of its spin lies 0.97 eV higher. Among the states within 0.1 eV of the edge, that vertical distance falls to about 0.95 eV.", "Holes: 22.3 mₑ in the ab plane and 99 along c, with a harmonic mean of 30.1. Their density-of-states mass, with all bands and valleys, is 15.4 mₑ. At the edge's own wavevector, the next band of its spin lies 0.11 eV lower. Among the states within 0.1 eV of the edge, that vertical distance falls to zero.", "HSE06 puts a band edge in another valley, so the masses may differ from these.", "The gap of these bands, 0.65 eV, is well under HSE06's, 2.47, so their edges may be other states than the real ones, or have other shapes.", "The magnetic cell is twice as large as the crystal's primitive cell. That folds the bands, so the next band can be the same one, brought from another wavevector.", "The remaining notes are on the crystal's structure and ground state.", "The ground state's moments on americium are the spins alone, without the orbital moments that spin–orbit coupling brings. The real moments on americium, and their order, may be quite different, or they may vanish.", "The magnetic order is undecided, since the lowest states are too close to rank with confidence.", "A distortion to a lower symmetry strains the crystal by up to 0.4% and shifts atoms by up to 0.01 Å, which is averaged out in the structure that is given."], "on_the_method": {"known_error": "We have no test on magnets or on bands as narrow as its electrons' and holes', whose masses depend strongly on the functional, and whose real carriers often hop as small polarons."}}, "run_times": {"this_property": ["r²SCAN single point with band energies, 4 runs (26 atoms, 147 k-points, spin-polarised): from 35 s to 1.8 min (both of those: bands at 320 k-points) on 16 vCPUs, summing to 4.3 min.", "BoltzTraP2, band interpolation and Boltzmann transport (26 atoms, 6 bands, 73 irreducible k-points): 4 s on 4 vCPUs (AMD EPYC).", "Together these used 70 vCPU-minutes."]}}